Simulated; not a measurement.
{"formula": "Ba2MnAs2", "space_group": "Ibam", "property": "refractive index and optical absorption", "method": {"name": "r²SCAN+rVV10 by independent particles, moved to HSE06's gap, without excitons, local fields, phonons or spin–orbit coupling", "program": "dft", "known_error": "We have no test on magnets, and in our tests on 54 other crystals with direct gaps over 1.2 eV, it missed the refractive index measured below the gap by 3% on average."}, "notes": ["In a magnet one shift for all transitions is crude, and those within an ion's own shell, which colour many such crystals, are missing.", "The onsets share the error of HSE06's gap. We have no test on such magnets, and in our tests on 44 magnetic insulators of 3d metals HSE06 missed the measured gap by 0.7 eV on average.", "The remaining notes are on the crystal's structure and ground state.", "Without a U, the gap in r²SCAN+rVV10 of a compound with moments on an open d shell can be several times too narrow.", "r²SCAN+rVV10 can choose the wrong magnetic order, or give one to a crystal that really has none."], "caution": "Some of these results are doubtful; see the notes after them.", "values": {"refractive_index_at_long_wavelengths": 3.01, "electronic_permittivity": 9.05, "refractive_index_at_589_nm": 3.56, "refractive_index_at_589_nm_by_polarisation": {"along a": 3.33, "along b": 3.28, "along c": 4.02}, "birefringence_at_long_wavelengths": 0.24, "birefringence_at_589_nm": 0.731, "abbe_number": null, "onset_of_direct_absorption_at_1_per_μm_eV": 1.42, "onset_above_band_gap_eV": 0.19, "onset_of_direct_absorption_at_10_per_μm_eV": 1.88, "direct_absorption_at_589_nm_per_μm": 20, "efficiency_of_an_ideal_solar_cell_0.5_μm_thick_by_direct_absorption_percent": 29.0}, "structure": {"cell": {"a": 6.999, "b": 13.451, "c": 6.474}, "sites": [["Ba", "8j", 0.1846, 0.3579, 0], ["Mn", "4a", 0, 0, 0.25], ["As", "8j", 0.2025, 0.1069, 0]], "relaxed_in": "r²SCAN+rVV10", "starting_structure": "a calculated one from the Alexandria database"}, "ground_state": {"method": "r²SCAN+rVV10", "program": "dft", "energy_above_hull_meV_per_atom": 0, "magnetic_order": "antiferromagnetic"}, "notes_on_the_results": {"notes": ["Every transition is moved up by 0.31 eV, which makes the least direct gap 1.23 eV, as in HSE06. That is also its band gap.", "The transition across r²SCAN+rVV10's least direct gap is weak: its Kane energy 2|p|²/m is 0.67 eV, as a mean over polarisations (0.00 along a, 0.00 along b and 2.0 along c). The first transition at that point whose mean Kane energy is 1 eV or more lies 1.29 eV higher.", "Some polarisation reaches 1 per μm at 1.25 eV, and at 1.64 eV all of them do, a spread of 0.39 eV. By axis, it is first reached at 1.50 eV along a, 1.63 eV along b and 1.25 eV along c.", "Up to 8 eV, the mean ε₂, smoothed, has a peak of 10 at 3.1 eV.", "Light of 589 nm lies above the direct gap, so the index there is the real part of a complex one, which we haven't tested and which can change fast with the wavelength. The mean index doesn't rise from 656 nm to 486, where it is 3.93 and 3.38, so it has no Abbe number.", "Sunlight (AM1.5G) offers 38.7 mA/cm² above the band gap of 1.23 eV, of which a film 500 nm thick on a mirror, with no reflection at its front, absorbs 33.9. With only the radiative loss of a perfect absorber with that gap, a film's efficiency would be 29.0%.", "The order of its spins splits polarisations that the given structure makes alike, so the spread of the onsets is unsure, and the birefringence may owe something to that order."]}, "run_times": {"this_property": ["HSE06 single point with band energies (20 atoms, 15 k-points, bands at 6 k-points, spin-polarised): 92 s on 16 vCPUs (AMD EPYC).", "HSE06 single point (20 atoms, 15 k-points, spin-polarised): 11 min on 16 vCPUs (AMD EPYC).", "r²SCAN+rVV10 single point with independent-particle optics, 2 runs (20 atoms, 72 k-points, spin-polarised): 58 s (1 k-point for the optics, 92 empty bands) and 34 min (167 empty bands) on 16 vCPUs (AMD EPYC).", "Together these used 13 vCPU-hours."]}}